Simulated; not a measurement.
{"formula": "Os(NH3)4(NO)Cl3", "space_group": "I4mm", "property": "band gap under pressure", "method": {"name": "r²SCAN+rVV10, from cells of slightly less and more volume with the shape and atoms relaxed, at 0 K", "program": "dft", "known_error": "In our tests of r²SCAN on nine mostly stiff crystals without moments, the gap's dE/d ln V was on average 1.0 eV from the measured one and its dE/dP 7 meV per GPa, though a soft crystal's error per GPa can be many times that."}, "notes": ["Its molecules, chains or layers are only weakly bound to one another, so the modulus, and any slope per GPa, is rough.", "The slopes leave out spin–orbit coupling, which can change them.", "The remaining notes are on the crystal's structure and ground state.", "In a crystal of molecules, the gap in r²SCAN+rVV10 was typically 35 to 45% narrower than by G₀W₀ in our tests.", "With spin–orbit coupling a gap in r²SCAN+rVV10 is usually too narrow, so it needn't be nearer the real one than the gap without."], "caution": "Some of these results are doubtful; see the notes after them.", "structure": {"cell": {"a": 7.341, "c": 8.322}, "sites": [["Os", "2a", 0, 0, 0.0154], ["O", "2a", 0, 0, 0.3632], ["N", "2a", 0, 0, 0.2233], ["N", "8c", 0.2038, 0.2038, 0.0018], ["H", "8c", 0.2318, 0.2318, 0.8847], ["H", "16e", 0.1621, 0.3218, 0.0566], ["Cl", "2a", 0, 0, 0.7347], ["Cl", "4b", 0, 0.5, 0.2409]], "relaxed_in": "r²SCAN+rVV10", "starting_structure": "a measured one from the Crystallography Open Database"}, "values": {"gap_slope_with_pressure_meV_per_GPa": -41.0, "gap_slope_with_log_volume_eV": 0.82, "least_direct_gap_slope_with_log_volume_eV": 0.83, "hydrostatic_bulk_modulus_GPa": 19.9}, "ground_state": {"method": "r²SCAN+rVV10", "program": "dft", "energy_above_hull_meV_per_atom": 63, "band_gap_eV": 2.76, "band_gap_with_spin_orbit_eV": 2.61, "magnetic_order": "none"}, "notes_on_the_results": {"notes": ["With 2% less and more volume (steps of 0.02 in ln V), and the shape and atoms relaxed, the pressure changes by +0.43 and −0.37 GPa, which is a bulk modulus of 19.9 GPa. Each 1% of volume changes a by 0.37% and c by 0.26%.", "The r²SCAN+rVV10 gap changes by −17 meV when squeezed and by +16 meV when stretched, so dE/d ln V is 0.82 eV and dE/dP is −41.0 meV per GPa.", "The gap stays direct, so the least direct gap has nearly the same slope.", "A small strain leads to a lower energy, so the structure may be unstable, and these results are for it with its symmetry kept.", "A slope of under 1 eV in the volume is within the method's error, so even its sign is unsure."]}, "run_times": {"this_property": ["r²SCAN+rVV10 relaxation in a fixed cell, 7 runs (22 atoms, 192 k-points): from 12 s (1 step) to 54 s (4 steps) on 16 vCPUs (Intel Xeon), summing to 2.5 min.", "r²SCAN+rVV10 single point with band energies, 3 runs (22 atoms, bands at 37 k-points): from 7 s (75 k-points) to 8 s (45 k-points) on 16 vCPUs (Intel Xeon), summing to 22 s.", "Together these used 47 vCPU-minutes."]}}